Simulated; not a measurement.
{"formula": "Mg6TiO8", "space_group": "Fm-3m", "property": "point defect", "of": {"defect": "Al on Ti's site"}, "method": {"name": "r²SCAN supercell at one k-point, searched from several starting structures in PBEsol, relaxed in VASP, given its energies by single points in our DFT code, corrected for its size, and set against HSE06's band edges", "program": "VASP 6.6.1 for the supercells' structures, with our DFT code for their energies, our DFT code for the band edges and the permittivity, and pydefect 0.10.1 for the correction", "known_error": "Twenty-four acceptors' levels were 0.26 eV from measured ones on average, and mostly too deep, and localised holes were up to 0.8 eV too deep; formation energies were 0.5 eV off for Schottky and Frenkel pairs, nearly all in halides, and a like calculation of neutral oxygen vacancies was 0.8 eV off. All those tests but the oxygen vacancies' had VASP's energies for the supercells, and not our DFT code's. The cells weren't relaxed again in our DFT code, which would usually change the energies only slightly. A capture's relaxation and emission peak are more sensitive to that."}, "notes": ["Charges from +1 to −1 were calculated, in a supercell of 90 atoms whose images lie 10.3 Å apart. There, at one mean-value k-point, away from Γ, VASP relaxed nine defect structures with PBEsol, and then, with r²SCAN, the best at each charge that the defect held. A relaxation stops, often at its first step in the second functional, once it is predicted to gain under 4 meV more in the first or 8 meV in the second, and that gain is counted. One that runs out of steps may have up to 50 meV left. The size correction (after Kumagai and Oba) uses a static permittivity of 11.9.", "Only the nearest neighbours are listed, so longer bonds may be left out. In such a compound of Ti, HSE06's gap may be too wide as well as too narrow, and the levels' depths err with it. The edges' error also passes into the formation energies of charged states, and of those with a shallow or localised carrier.", "The remaining notes are on the crystal's structure and ground state.", "In a wide-gap oxide of Ti, V, Nb, Ta, Mo or W, the gap in r²SCAN is typically 0 to 15% below the measured edge of absorption, by our tests."], "caution": "Some of these results are doubtful; see the notes after them.", "structure": {"cell": {"a": 8.427}, "sites": [["Mg", "24d", 0, 0.25, 0.25], ["Ti", "4a", 0, 0, 0], ["O", "8c", 0.25, 0.25, 0.25], ["O", "24e", 0.2319, 0, 0]], "relaxed_in": "r²SCAN", "starting_structure": "a calculated one, made by putting other elements into a structure from the Materials Project or the Crystallography Open Database and relaxing it with the learned potential PET-OMat"}, "values": {"host_band_gap_eV": 5.47, "stable_charges": [0, -1], "further_charges_may_be_stable": true, "transition_levels": [{"charges": "0/-1", "above_valence_band_eV": 1.5, "below_conduction_band_eV": 3.97, "kind": "hole localised at the defect"}], "formation_energy_with_fermi_level_at_valence_band_top_eV": {"+1": null, "0": 1.29, "-1": 2.79}, "formation_energy_with_fermi_level_in_mid_gap_eV": 0.06, "growth_for_these_energies": {"favours_the_defect": "most", "chemical_potentials_from_elements_at_0_K_eV": {"Al": -6.77, "Ti": -8.06}, "in_equilibrium_with": ["the phases into which the crystal would decompose, in its place", "O₂ gas at 1000 K and 1 bar", "solid MgO from the Materials Project", "solid MgTiO₃ from the Materials Project", "solid MgAl₂O₄ from the Materials Project"]}, "unpaired_electrons": {"0": 1, "-1": 0}, "capture_of_a_carrier": {"charge_before": 0, "captures": "electron", "zero_phonon_line_eV": 3.97, "relaxation_energy_eV": 1.47, "mean_phonon_energy_meV": 63, "huang_rhys_factor": 23.1, "classical_barrier_to_nonradiative_capture_eV": 1.07, "emission_peak_if_radiative_eV": 2.5, "emission_width_at_300_K_eV": 0.78}}, "ground_state": {"method": "r²SCAN", "program": "our DFT code", "energy_above_hull_meV_per_atom": 32, "magnetic_order": "none"}, "notes_on_the_results": {"notes": ["Aligned by the mean electrostatic potential, HSE06's valence-band top lies 0.80 eV below r²SCAN's, and its conduction-band bottom 0.55 eV above r²SCAN's, whose gap is 4.12 eV with the supercell's settings. Unless it is said below, a deep level stays put while those edges move, so its depth changes by that edge's shift.", "The formation energies and levels are from single points in our DFT code with r²SCAN, at the same k-point, on the structures that VASP relaxed: the perfect cell's and the defect's at charges of +1, 0 and −1, and also as the trapped hole distorts it. The elements' energies are our DFT code's too, as the chemical potentials are. The structures, the spins, the orbitals that decide which states count and the relaxation that follows a capture are VASP's. So are r²SCAN's own gap and band edges above, and the energy by which the perfect crystal traps a carrier, which therefore compares only roughly with the energies here.", "At the level (0/−1) the hole is localised on a single O (one with 1 Al and 4 Mg neighbours). Its energy is taken from the orbital that it empties, in the distorted cell with that orbital filled, since r²SCAN would spread it out, and moves with the valence-band top from r²SCAN to HSE06. It isn't known whether the defect can turn positive, since no starting structure put a second hole into the first one's distortion.", "At a charge of −1, it has 6 O at 1.92 Å, where Ti had 6 O at 1.95 Å. At a charge of 0 the defect has the localised hole. 76% of its orbital is on one O. The O's bond to Al, of 1.92 Å, lengthens by 0.36 Å, and its 4 bonds to Mg, of 2.08 Å, lengthen by 0.07 Å. The O moves 0.22 Å relative to those neighbours.", "At a charge of +1 it or the atoms near it can rearrange, but the best such structure that was found didn't come out stable: it has 6 O at 1.79 to 1.91 Å, where Ti had 6 O at 1.95 Å.", "These energies put the crystal 32 meV per atom above its competing phases of other formulas, so it is taken as level with them, which narrows the chemical potentials' range or fixes them.", "At a charge of 0 the defect can capture an electron from the conduction-band bottom, which frees 3.97 eV. The atoms then move, by 1.6 amu^½ Å in mass-weighted distance, and give 1.47 eV to phonons, so the emission peaks at 2.50 eV. Of that relaxation, 0.44 eV is the correction for the cell's size, mostly for the ions' polarisation beyond it. The motion and its forces are only those within the cell. By the forces that set off that motion, the phonons' mean energy is 63 meV, and so the Huang–Rhys factor is 23. That makes the band 0.72 eV wide at half its height in the cold, and 0.78 eV at 300 K. The two states' parabolas cross 1.1 eV up, which is the classical barrier to capture without light. Any error in HSE06's gap passes into these energies. Stiff modes rule the phonons' mean energy, so the Huang–Rhys factor is a lower bound. The electron is taken from its band's edge, though by this method it first traps itself in this crystal, by 0.86 eV, which would lower the zero-phonon line by as much. In our tests in GaN, this method's emission peaks were 0.15 to 0.9 eV too low.", "By this method a hole also traps itself in the perfect crystal, by 0.58 eV, so no more than the rest of its depth binds it to the defect.", "O₂ is taken as no richer than at 1000 K and 1 bar, and all else is at 0 K. With the Fermi level less than 2.68 eV below the conduction-band bottom its energy is below zero, so it would form until it had pushed the Fermi level back.", "With two or more holes, this defect may have a lower structure than the search found, since two O atoms can then bond, and not every pair was tried. So the values that this is likeliest to change aren't given, and the others are for the structures that were found."]}, "run_times": {"this_property": ["Our DFT code, r²SCAN single point, 6 runs: from 7 s (15 atoms, 4×4×4 k-mesh) to 93 s (90 atoms, 1 k-point, spin-polarised) on 4 vCPUs, summing to 4.4 min.", "Our DFT code, HSE06 single point with band energies (15 atoms, 4×4×4 k-mesh, bands at 1 k-point): 16 s on 16 vCPUs (AMD EPYC).", "Our DFT code, r²SCAN single point with band energies, 2 runs (15 atoms, 5×5×5 k-mesh): 5 s (bands at 16 k-points) and 6 s (bands at 4 k-points) on 4 vCPUs.", "Our DFT code, r²SCAN DFPT Γ-point phonons, permittivity and Born charges with their ground state (15 atoms, 4×4×4 k-mesh, further k-points of its own for the field's response): 20 s on 16 vCPUs (AMD EPYC).", "pydefect, finite-size charge corrections, 16 runs: 2 to 4 s each on 4 vCPUs, summing to 39 s.", "Its runs, timed or not, include those on the perfect crystal, and any on an element, but not those behind its hull of competing phases."]}}